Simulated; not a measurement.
{"film": "amorphous In–Ga oxide (In:Ga = 1:2)", "defect": "two H in an oxygen vacancy", "method": "Plane-wave PAW DFT in VASP 6.6.1, with the potentials In_d, Ga_d_GW, Zn, O and H, at 450 eV, in a periodic amorphous cell of about 72 metal atoms, made self-consistent at the one k-point (¼, ¼, ¼). Each run begins with a rough one in PBEsol, which in a charged cell gives a BRMIX warning, as it starts from neutral atoms. Every run is a single point at a structure that r²SCAN relaxed in our DFT code, in a cell that a learned potential had quenched. A defect's structure is a minimum from a search about one site. It needn't be the lowest there, nor its charge the stable one. The cell has one defect for about 100 O, and a uniform background cancels any charge. Its O are matched to the perfect film's by the least movement, which also names any vacant site, and a distance from the defect is from the nearest of that site and its H. r²SCAN and LAK are meta-GGAs, and HSE06 is a screened hybrid. A quadrupole coupling, as NMR sees it, is C_Q = eQV_zz/h, where V_zz is the largest principal value in size of the electric field gradient at the nucleus, with the atoms at rest and no spin. η is that tensor's asymmetry, from 0 to 1, and near 1 the sign of C_Q means little. Q is 2.85783 for ²H, −25.58 for ¹⁷O, 772 for ¹¹⁵In, 107 for ⁷¹Ga and 122 for ⁶⁷Zn, in mb (Pyykkö, Mol. Phys. 116, 1328, 2018), the last good to 8%. The cores are frozen, so their polarisation is left out. The atoms described are any H, any hydroxyl's O, the nearest metal to any H on metal and, where electrons are trapped, the nearby metal or pair of metals whose spheres gain most s electrons in r²SCAN. Beside an H, those must also match the metals that hold the electrons in our DFT code. If that leaves no O or no metal, the most changed one is added, which is that within 4 Å whose 1s level the defect moves most, up or down. In, Ga and Zn count as bonded to O within 2.65, 2.35 and 2.5 Å, and to H within 2.45, 2.2 and 2.25, and H to O within 1.3.", "film's_making": "The film is modelled by 8 cubic, periodic and stoichiometric cells of 180 atoms, with no surface and no hydrogen of their own. A learned potential cooled each from a melt, at 10 K/ps from 1,900 to 700 K, at no pressure. r²SCAN relaxed the cells to zero pressure, though a cube keeps a shear stress of about 1 GPa, and aged them: it put a vacancy (neutral, and +2) or a proton at each O, or a hydride beside each metal atom, relaxed, undid that and relaxed again, and kept any form that was over 0.04 eV lower with no O–O or metal–metal bond. A wider search can still find lower ones. A sputtered or ALD film isn't made so, and its structure may differ.", "known_errors": "Against PySCF's r²SCAN with all electrons in 11 small molecules, the gradients at In, Ga and Zn were on average 10 to 12% too small with the usual potentials, and 2 to 4% with semicore ones, which free the next s and p shells. With either they were about 4% too small at O, and 3% too large at H. In four cells of amorphous InGaZnO₄, semicore potentials raised In's by 10%, Ga's by 9% and Zn's by 4%. No value here is corrected for that. In five defects' cells with the usual potentials, a cutoff of 600 eV or four k-points moved an element's in r²SCAN by under 1% on average. No larger cell was tried, and no second code has repeated a film.", "lab_check": "Against seven measured couplings of Zn, Ga and O in crystalline oxides and hydroxides, r²SCAN's median miss was 20%, which misses our bar of 15%, LAK's 20% and HSE06's 18%. r²SCAN's were 20 to 26% too small at three Ga, 43% at the one Zn, and up to 17% too large at three O. With semicore potentials, which we tried afterwards, its median miss was 18%. We found none at In or H, or in a film.", "series": "Quadrupole couplings: pairs of H in oxygen vacancies in amorphous In–Ga oxide (In:Ga = 1:2)", "cell": {"name": "cell 2, site 166", "atoms_with_no_defect": "In24 Ga48 O108", "side_Å": 13.1, "film's_density_g/cm³": 5.82}, "charge": "+2", "hydrogen_is": "one H on metal and a hydroxyl", "metals_about_the_vacant_site_in_the_perfect_film": "Ga4", "atoms_within_4_Å_of_the_defect_or_described_below,_by_their_numbers_in_this_cell,_xyz_in_Å": "the vacant site: 0.27 -0.15 -0.03; H 179: 0.00 0.00 0.00; H 180: -1.53 -3.18 0.94; O 123: -2.44 -3.40 1.19; Ga 51: 0.71 1.52 0.37; Ga 56: -0.99 0.35 -1.53; Ga 48: 0.24 -1.18 1.88; Ga 55: 1.25 -1.86 -1.03; O 95: -0.58 -1.48 -1.69; O 88: -1.60 -1.07 1.91; O 103: 1.32 0.33 2.05; O 140: -0.27 2.06 -1.20; Ga 27: -3.00 -4.99 0.34; Ga 47: -2.76 -2.37 2.88; O 113: 0.80 -2.48 0.69; O 74: 2.45 1.47 -0.24; O 76: 0.33 -4.54 2.49; O 82: -2.73 0.34 -0.84; O 168: -0.20 2.37 1.68; O 118: 1.76 -0.41 -2.59; O 115: -1.70 -6.19 0.77; Ga 43: -2.88 -0.07 1.00; O 107: 3.05 -1.38 -0.39; O 121: -1.53 -3.14 4.15; O 152: -0.05 -5.13 -1.24; Ga 42: 3.52 0.18 0.53; O 149: -3.10 -5.03 -1.55; O 102: -4.81 -4.40 0.60; O 142: -4.42 -1.13 1.07; Ga 64: 0.27 -3.52 4.03; Ga 24: 1.89 -4.06 1.60; Ga 40: -0.62 -6.32 2.48; O 108: -1.00 0.77 -3.39; Ga 25: -5.06 -2.59 0.10; O 155: -3.98 -3.73 3.65; O 143: 0.98 -1.92 3.43; Ga 31: 0.86 1.74 3.25; In 12: 3.08 1.22 -2.29; O 158: -4.43 -2.62 -1.62; O 147: -2.10 -6.04 3.58; Ga 70: -1.45 -5.26 -2.41; Ga 44: -0.01 6.44 -0.19", "nuclei": [{"nucleus": "²H of atom 179", "is": "an H on metal", "neighbours_(and_how_many_O_each_metal_has)": "Ga at 1.72 Å (4 O), Ga at 1.85 Å (4 O); nearest O at 2.32 and 2.40 Å", "C_Q_MHz": {"r²SCAN": -0.038, "LAK": -0.039, "HSE06": -0.04}, "η": {"r²SCAN": 0.6, "LAK": 0.6, "HSE06": 0.59}}, {"nucleus": "²H of atom 180", "is": "a hydroxyl's H", "neighbours_(and_how_many_O_each_metal_has)": "nearest O at 0.973 and 2.33 Å; its O has Ga at 1.89 Å (4 O), Ga at 2.00 Å (5 O)", "C_Q_MHz": {"r²SCAN": 0.273, "LAK": 0.274, "HSE06": 0.275}, "η": {"r²SCAN": 0.12, "LAK": 0.12, "HSE06": 0.12}}, {"nucleus": "¹⁷O of atom 123", "is": "a hydroxyl's O", "neighbours_(and_how_many_O_each_metal_has)": "Ga at 1.89 Å (4 O), Ga at 2.00 Å (5 O); H at 0.973 Å", "from_the_defect_Å": 0.97, "in_the_perfect_film": "Ga at 1.84 Å (4 O), Ga at 1.88 Å (5 O), Ga at 2.08 Å (5 O)", "moved_from_there_Å": 0.62, "in_the_perfect_film_in_r²SCAN": {"C_Q_MHz": 5.63, "η": 0.66}, "C_Q_MHz": {"r²SCAN": 7.56, "LAK": 7.37, "HSE06": 7.71}, "η": {"r²SCAN": 0.6, "LAK": 0.7, "HSE06": 0.57}}, {"nucleus": "⁷¹Ga of atom 51", "is": "the nearest metal to an H on metal", "neighbours": "O at 1.81, 1.84, 1.93 and 2.15 Å; H at 1.72 Å; nearest metal Ga at 2.80 Å", "from_the_defect_Å": 1.72, "in_the_perfect_film": "O at 1.81, 1.84, 1.88 and 1.89 Å; nearest metal Ga at 2.82 Å", "moved_from_there_Å": 0.17, "in_the_perfect_film_in_r²SCAN": {"C_Q_MHz": -22.6, "η": 0.56}, "C_Q_MHz": {"r²SCAN": -26.0, "LAK": -26.0, "HSE06": -27.0}, "η": {"r²SCAN": 0.54, "LAK": 0.53, "HSE06": 0.55}}], "other_atoms_within_4_Å": {"columns": "the atom (and its neighbours), its distance from the defect in Å, C_Q in MHz in the perfect film in r²SCAN, the same here in r²SCAN, LAK and HSE06, and η here in r²SCAN", "rows": ["Ga 56 (4 O and 1 H, was 5 O) 1.85 -11.0 -16.6 -16.6 -17.3 0.73", "Ga 48 (4 O, was 5 O) 2.17 9.1 15.7 15.9 16.1 0.30", "Ga 55 (5 O, was 6 O) 2.21 13.2 19.6 19.7 20.0 0.70", "O 95 (Ga3) 2.29 4.35 5.18 4.87 5.33 0.21", "O 88 (Ga3) 2.33 6.54 6.77 6.35 6.95 0.45", "O 103 (Ga3, was InGa2) 2.38 -3.16 -3.49 -3.36 -3.59 0.77", "O 140 (Ga3) 2.40 4.90 4.99 4.71 5.15 0.51", "Ga 27 (4 O) 2.41 29.5 29.4 29.2 30.4 0.72", "Ga 47 (5 O) 2.44 -14.2 18.5 18.5 18.8 0.39", "O 113 (Ga3) 2.44 5.26 5.41 5.05 5.59 0.12", "O 74 (InGa2) 2.72 4.97 4.88 4.55 5.07 0.59", "O 76 (Ga3) 2.78 6.40 6.26 5.96 6.42 0.45", "O 82 (InGa2) 2.87 5.37 4.95 4.63 5.15 0.28", "O 168 (InGa2) 2.91 5.87 5.51 5.09 5.76 0.44", "O 118 (In2Ga2) 2.97 -1.50 -1.77 -1.72 -1.79 0.62", "O 115 (Ga3) 3.01 -6.00 -6.02 -5.75 -6.17 0.79", "Ga 43 (4 O) 3.04 9.6 11.6 11.6 11.9 0.38", "O 107 (InGa2) 3.06 5.07 5.50 5.22 5.67 0.21", "O 121 (Ga3) 3.22 4.74 4.89 4.64 5.04 0.36", "O 152 (Ga3) 3.27 5.12 4.67 4.38 4.82 0.45", "Ga 42 (4 O) 3.31 20.3 -20.7 -20.8 -21.5 0.47", "O 149 (Ga3) 3.47 5.67 5.85 5.42 6.04 0.40", "O 102 (Ga3) 3.52 6.26 6.86 6.49 7.03 0.25", "O 142 (InGa2) 3.55 5.14 4.99 4.70 5.18 0.68", "Ga 64 (4 O) 3.59 -11.4 -14.4 -14.4 -15.1 0.38", "Ga 24 (5 O) 3.60 20.6 -22.8 -23.1 -23.8 0.52", "Ga 40 (6 O) 3.62 -24.8 -27.4 -27.7 -28.3 0.16", "O 108 (Ga3) 3.62 6.08 6.08 5.78 6.24 0.27", "Ga 25 (4 O, was 5 O) 3.67 -15.5 -11.3 -11.2 -11.8 0.48", "O 155 (Ga3) 3.70 3.99 4.28 4.05 4.38 0.41", "O 143 (InGa2) 3.76 4.86 5.16 4.84 5.35 0.33", "Ga 31 (5 O) 3.78 -14.2 -13.2 -13.2 -13.7 0.71", "In 12 (5 O) 3.86 -250 -232 -231 -244 0.46", "O 158 (InGa2) 3.91 5.34 4.99 4.65 5.19 0.38", "O 147 (Ga3) 3.93 5.19 5.17 4.77 5.43 0.32", "Ga 70 (4 O) 3.94 -12.0 -15.6 -15.6 -16.4 0.45", "Ga 44 (5 O) 3.96 -23.8 22.9 23.3 23.5 0.91"]}, "run_times": ["r²SCAN ground state, with core levels and field gradients, in VASP, 2 runs (180 to 181 atoms): 657 to 780 s each on 16 vCPUs (AMD EPYC, Intel Xeon).", "LAK ground state, with core levels and field gradients, in VASP (181 atoms): 856 s on 16 vCPUs (Intel Xeon).", "HSE06 ground state, with core levels and field gradients, in VASP (181 atoms): 3,049 s on 16 vCPUs (Intel Xeon)."]}